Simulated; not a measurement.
{"material": "amorphous Hf₇₁Zr₁₅Nb₁₄ oxide", "family": "amorphous high-κ oxides", "design": {"base": "Hf", "second": "Zr", "second_percent": 15, "third": "Nb", "third_percent": 14, "fourth": null, "fourth_percent": 0, "nitrogen": 0}, "nominal_atomic_percent": {"Hf": 23.13, "Nb": 4.56, "O": 67.43, "Zr": 4.89}, "method": "One cell of this glass, which learned potentials quenched from the melt and DFT then relaxed. One cell's values scatter about the glass's. Springs kept the hot anions from pairing. So fast a quench leaves more disorder than a real glass has, and the composition may really crystallise or unmix. VASP then calculated the cells in r²SCAN+rVV10 at one k-point, without spin. A cell counts as relaxed if no force is over 0.15 eV/Å. A learned potential proposes how the ions follow a strain or a field, and directions in which it slides are pinned. That can leave one cell's modulus a fifth too high. The moduli are Voigt's averages, an upper bound. Neighbours are counted within 1.32 times the cation's usual distance to its three nearest anions, and their means are over the cations. The mean bond length averages each kind of bond's median. The formation energy is from the elements' crystals and molecules, whose runs had their own cutoff and k-meshes, with no correction. The electrons' responses are plain r²SCAN's. The spectrum is of independent electrons on a finer mesh, with the empty bands raised by HSE06's shift. Tauc's line is fitted where α is 30,000 to 200,000 per cm, and no gap is given where it ends well below the cells' lowest transitions. The index is at 633 nm, from ε∞ in a finite field, with that spectrum's dispersion.", "check_against_measurements": {"summary": "Against measurements on dense films and bulk glasses of oxides and oxynitrides, this method's mean error, and its root-mean-square error in a change, were: density 1% low and 5% (45 cases); Young's modulus 18% low and 21% (29 cases); index 1% high and 3% (34 cases); dielectric constant κ 3% low and 37% (76 cases); Tauc gap 13% low and 23% (31 cases, and 1 with no value). Over amorphous materials of all sorts, they were 1% high and 2% for 50 bond lengths, and 1% high and 13% for 53 coordination numbers. No formation energy or thermal conductivity was compared.", "properties": {"density": {"bar": "met", "least_change_taken_as_resolved": "12%"}, "Young's modulus": {"bar": "missed, with an error in a change of 21% (23% among films), against a bar of 11% and 64% for predicting no change", "least_change_taken_as_resolved": "26%"}, "refractive index": {"bar": "missed, with an error in a change of 4.1% among films, against a bar of 3.5% and 19% for predicting no change", "least_change_taken_as_resolved": "7%"}, "dielectric constant κ": {"bar": "missed, with an error in a change of 37% (45% among films), against a bar of 15% and 90% for predicting no change", "least_change_taken_as_resolved": "57%"}, "Tauc gap": {"bar": "missed, with an error in a change of 23%, against a bar of 9% and 39% for predicting no change", "least_change_taken_as_resolved": "26%"}, "mean bond length": {"bar": "missed, with an error in a change of 2.7% among films, against a bar of 2% and 22% for predicting no change", "least_change_taken_as_resolved": "4%"}, "mean coordination number": {"bar": "missed, with an error in a change of 13% (15% among films), against a bar of 10% and 69% for predicting no change", "least_change_taken_as_resolved": "17%"}}}, "atoms_in_the_cell": {"Hf": 23, "Nb": 6, "O": 69, "Zr": 4}, "density_g_per_cm3": 8.312, "youngs_modulus_gpa": 147.65, "mean_coordination": 6.727, "mean_bond_length_angstrom": 2.109, "formation_energy_ev_per_atom": -3.554, "static_dielectric_constant": 23.502, "refractive_index": 2.185, "tauc_gap_ev": 4.069, "bulk_modulus_gpa": 133.544, "shear_modulus_gpa": 56.11, "electronic_dielectric_constant": 4.605, "hse06_gap_between_levels_at_gamma_ev": 4.323, "failures": [], "structure_from_the_learned_potential": {"cubic_cell_side_angstrom": 10.714, "positions_angstrom": {"Hf": [[1.085, 6.67, 2.441], [1.811, 0.051, 0.167], [3.055, 8.907, 7.953], [7.074, 4.306, 0.185], [4.97, 1.453, 9.304], [0.442, 9.433, 5.677], [7.8, 7.257, 1.398], [5.772, 4.732, 7.843], [2.277, 3.028, 7.704], [8.314, 9.836, 10.045], [10.059, 4.098, 3.262], [7.534, 3.608, 5.131], [0.109, 0.676, 8.311], [5.237, 9.062, 10.682], [0.454, 7.991, 9.471], [3.467, 8.941, 4.402], [9.425, 6.794, 4.462], [5.746, 10.117, 6.779], [4.356, 3.549, 4.572], [9.643, 9.757, 2.629], [4.658, 6.587, 2.408], [7.929, 2.214, 8.087], [3.698, 6.24, 9.784]], "Nb": [[2.349, 3.658, 0.443], [7.559, 1.545, 2.408], [9.722, 4.692, 7.722], [8.005, 7.92, 7.208], [10.108, 5.015, 0.232], [6.504, 9.345, 3.71]], "O": [[8.802, 3.959, 9.473], [8.026, 10.575, 3.679], [8.327, 5.94, 10.708], [4.05, 5.062, 3.498], [9.479, 8.331, 5.797], [9.938, 0.067, 6.634], [2.12, 1.823, 1.38], [0.465, 5.722, 4.214], [1.973, 7.809, 5.738], [1.813, 1.427, 9.291], [3.183, 5.278, 0.99], [0.71, 10.441, 1.854], [6.371, 5.706, 1.67], [4.106, 2.687, 0.2], [8.244, 5.198, 4.052], [5.5, 5.344, 9.818], [4.555, 8.054, 9.055], [7.751, 4.136, 7.22], [2.781, 7.509, 3.06], [8.903, 0.824, 9.107], [6.157, 2.672, 3.907], [2.244, 9.001, 10.013], [10.32, 5.933, 9.093], [0.014, 10.107, 9.977], [6.434, 3.076, 9.28], [4.119, 7.491, 0.68], [4.026, 5.79, 7.58], [0.107, 8.245, 3.526], [0.54, 3.616, 10.345], [6.835, 6.576, 7.601], [7.146, 9.408, 8.096], [0.705, 6.831, 0.411], [0.626, 2.587, 3.829], [4.158, 10.61, 8.16], [6.408, 0.084, 10.2], [1.296, 1.655, 6.652], [9.211, 8.725, 0.913], [1.108, 9.529, 7.671], [9.667, 6.215, 2.19], [8.967, 3.829, 1.38], [2.68, 4.371, 9.417], [10.563, 0.146, 4.217], [2.885, 4.005, 5.917], [6.029, 0.283, 2.405], [2.17, 10.36, 4.985], [3.463, 2.078, 3.535], [3.349, 10.346, 2.668], [8.101, 1.862, 6.048], [6.994, 8.782, 5.697], [6.24, 1.172, 7.625], [7.041, 8.228, 10.421], [8.747, 2.465, 3.617], [5.169, 7.784, 4.008], [0.967, 4.679, 7.329], [8.17, 8.076, 3.34], [0.864, 4.592, 1.834], [6.484, 2.598, 1.27], [4.231, 2.857, 7.954], [9.268, 6.174, 6.622], [6.108, 8.525, 1.928], [5.246, 10.356, 4.752], [9.736, 3.862, 5.486], [10.009, 2.621, 7.699], [9.286, 8.376, 8.692], [5.724, 4.337, 5.843], [4.237, 8.754, 6.369], [3.977, 0.127, 0.142], [2.023, 7.045, 8.408], [8.662, 0.527, 1.284]], "Zr": [[2.311, 5.94, 6.52], [1.681, 0.881, 3.347], [4.38, 1.336, 1.864], [10.146, 1.869, 5.53]]}}, "structure_relaxed_by_dft": {"cubic_cell_side_angstrom": 10.699, "positions_angstrom": {"Hf": [[1.094, 6.66, 2.441], [1.817, 0.048, 0.175], [3.057, 8.913, 7.952], [7.061, 4.303, 0.185], [4.959, 1.461, 9.305], [0.442, 9.409, 5.659], [7.794, 7.249, 1.389], [5.77, 4.736, 7.83], [2.264, 3.022, 7.718], [8.304, 9.821, 10.032], [10.049, 4.08, 3.249], [7.52, 3.6, 5.123], [0.115, 0.656, 8.295], [5.231, 9.06, 10.662], [0.455, 7.982, 9.451], [3.469, 8.924, 4.401], [9.404, 6.779, 4.451], [5.737, 10.114, 6.765], [4.334, 3.537, 4.587], [9.637, 9.747, 2.627], [4.648, 6.572, 2.401], [7.912, 2.2, 8.085], [3.697, 6.239, 9.767]], "Nb": [[2.336, 3.666, 0.456], [7.543, 1.544, 2.413], [9.697, 4.672, 7.703], [7.994, 7.916, 7.197], [10.096, 5.045, 0.236], [6.501, 9.326, 3.701]], "O": [[8.788, 3.961, 9.44], [8.021, 10.565, 3.68], [8.313, 5.937, 10.678], [4.037, 5.051, 3.506], [9.467, 8.316, 5.789], [9.923, 0.056, 6.619], [2.105, 1.827, 1.375], [0.448, 5.709, 4.195], [1.971, 7.798, 5.713], [1.82, 1.426, 9.284], [3.178, 5.285, 1.01], [0.711, 10.42, 1.854], [6.369, 5.697, 1.667], [4.106, 2.7, 0.217], [8.244, 5.178, 4.034], [5.498, 5.339, 9.808], [4.551, 8.046, 9.037], [7.734, 4.12, 7.206], [2.79, 7.507, 3.039], [8.896, 0.796, 9.066], [6.138, 2.652, 3.894], [2.25, 8.982, 10.0], [10.29, 5.952, 9.071], [0.027, 10.093, 9.973], [6.424, 3.068, 9.276], [4.138, 7.477, 0.67], [4.026, 5.78, 7.578], [0.106, 8.228, 3.522], [0.542, 3.636, 10.318], [6.813, 6.567, 7.576], [7.122, 9.392, 8.085], [0.711, 6.825, 0.413], [0.623, 2.585, 3.824], [4.157, 10.599, 8.161], [6.41, 0.094, 10.18], [1.291, 1.64, 6.656], [9.202, 8.714, 0.912], [1.091, 9.488, 7.665], [9.659, 6.214, 2.166], [8.964, 3.832, 1.365], [2.693, 4.369, 9.41], [10.543, 0.142, 4.208], [2.88, 4.003, 5.933], [6.025, 0.267, 2.389], [2.164, 10.341, 4.972], [3.446, 2.071, 3.538], [3.338, 10.328, 2.649], [8.082, 1.854, 6.042], [6.995, 8.781, 5.676], [6.223, 1.174, 7.614], [7.031, 8.219, 10.406], [8.734, 2.464, 3.622], [5.166, 7.767, 4.001], [0.955, 4.661, 7.336], [8.159, 8.064, 3.335], [0.865, 4.586, 1.826], [6.486, 2.595, 1.266], [4.22, 2.84, 7.941], [9.231, 6.171, 6.609], [6.104, 8.517, 1.925], [5.223, 10.339, 4.736], [9.718, 3.861, 5.5], [9.992, 2.606, 7.689], [9.271, 8.385, 8.677], [5.714, 4.323, 5.834], [4.235, 8.74, 6.363], [3.978, 0.137, 0.144], [2.027, 7.034, 8.397], [8.661, 0.542, 1.286]], "Zr": [[2.302, 5.935, 6.528], [1.673, 0.878, 3.342], [4.376, 1.342, 1.878], [10.124, 1.859, 5.527]]}}, "run_times": ["melt and quench on the learned potential PET-MAD-S 1.6 (with VASP's single points, to correct its pressure), 6 runs (98 to 102 atoms): 8,317 to 11,245 s each on 4 vCPUs (AMD EPYC).", "r²SCAN+rVV10 relaxation in VASP, 6 runs (98 to 102 atoms): 352 to 1,061 s each on 16 vCPUs (AMD EPYC, Intel Xeon).", "r²SCAN response to a field in VASP, 4 runs (98 to 102 atoms): 1,779 to 2,321 s each on 16 vCPUs (AMD EPYC, Intel Xeon).", "r²SCAN+rVV10 force constants in VASP, 4 runs (98 to 102 atoms): 616 to 1,087 s each on 16 vCPUs (AMD EPYC, Intel Xeon).", "r²SCAN+rVV10 elastic constants in VASP, 6 runs (98 to 102 atoms): 953 to 2,432 s each on 16 vCPUs (AMD EPYC, Intel Xeon).", "HSE06 levels in VASP, 4 runs (98 to 102 atoms): 232 to 462 s each on 16 vCPUs (AMD EPYC, Intel Xeon).", "r²SCAN optical spectrum in VASP, 4 runs (98 to 102 atoms): 616 to 995 s each on 16 vCPUs (Intel Xeon)."]}